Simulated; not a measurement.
{"formula": "Y6In2O", "space_group": "Fm-3m", "property": "relaxed structure and formation energy", "method": {"name": "r²SCAN", "program": "dft", "known_error": "On alloys and other crystals with few anions or none in our tests, it missed measured formation enthalpies by 0.05 eV per atom and volumes by 1.5% on average. Its competing phases and elements may have used one too. Put on one zero, their energies agreed within 0.13 meV per atom in nine of ten, but about one magnetic run in fifty ended in another state."}, "notes": ["A learned potential took the relaxation's first steps, and DFT finished it. No distortion of lower symmetry was looked for, except any that an order of spins or orbitals brings, so the crystal may be unstable against one.", "The hull is built from a list of measured and predicted phases of these elements, in the same method. Most of those were relaxed by a learned potential and then loosely by DFT, which in a few left the potential's cell as it was.", "In our tests the cohesive energies of 22 transition metals missed by 0.4 eV per atom on average, and a compound carries its elements' errors in proportion.", "The states at the Fermi level are averaged over about 0.1 eV.", "The formation energy is relative to hcp Y (ferromagnetic in r²SCAN, unlike the real metal; the moments lower it by about 40 meV per atom), tetragonal In and O₂ molecules.", "Our list of phases has no other structure of this formula, so none was compared."], "caution": "Some of these results are doubtful; see the notes after them.", "structure": {"cell": {"a": 9.701}, "sites": [["Y", "24e", 0.2492, 0, 0], ["In", "8c", 0.25, 0.25, 0.25], ["O", "4a", 0, 0, 0]], "relaxed_in": "r²SCAN", "before_relaxation": {"source": "a calculated one from the Alexandria database", "space_group": "Fm-3m", "cell": {"a": 9.721}, "sites": [["Y", "24e", 0.2469, 0, 0], ["In", "8c", 0.25, 0.25, 0.25], ["O", "4a", 0, 0, 0]]}}, "values": {"formation_energy_eV_per_atom": -0.99, "energy_above_hull_meV_per_atom": 57, "cohesive_energy_eV_per_atom": 4.59, "band_gap_eV": 0.0, "states_at_fermi_level_per_eV_per_atom": 0.69, "unenhanced_sommerfeld_coefficient_mJ_per_K2_per_mol_of_atoms": 1.63, "density_g_per_cm3": 5.67, "volume_Å3_per_atom": 25.36, "magnetic_order": "ferromagnetic", "kind_of_order_is_decided_in_this_method": false, "net_moment_μB_per_formula_unit": 3.53, "dimensions_of_bonding": 3, "is_polar": false, "nearest_neighbours_Å": {"Y–O": 2.42, "Y–In": 3.43}, "neighbours": {"Y": "1 O at 2.42 Å, 8 Y (4 at 3.42 and 4 at 3.44 Å) and 4 In at 3.43 Å", "In": "12 Y at 3.43 Å [cuboctahedron]", "O": "6 Y at 2.42 Å [OY₆ octahedron]"}, "lowest_mixture_of_other_formulas": [{"formula": "Y2In", "space_group": "P6_3/mmc", "share_of_atoms": 0.667, "formation_energy_eV_per_atom": -0.495, "structure_is_from": "the Materials Project"}, {"formula": "Y2O3", "space_group": "Ia-3", "share_of_atoms": 0.185, "formation_energy_eV_per_atom": -3.871, "structure_is_from": "the Materials Project"}, {"formula": "Y", "share_of_atoms": 0.148}], "energy_above_that_mixture_meV_per_atom": 57}, "notes_on_the_results": {"notes": ["The relaxed crystal is itself among the listed phases, one from Alexandria.", "The magnetic order is undecided, since the lowest states are too close to rank with confidence. DFT often gives a metal weak moments that the real one lacks, so this one's may not be real."]}, "run_times": {"relaxation_and_ground_state": ["The learned potential PET-MAD, first guess at the structure, which DFT may not use (9 atoms): 14 s on 4 vCPUs (AMD EPYC).", "r²SCAN single point, 12 runs (9 atoms): from 6 s (5×5×5 k-mesh, light settings) to 38 s (5×5×5 k-mesh, spin-polarised, light settings) on 4 vCPUs (AMD EPYC), summing to 3.9 min.", "r²SCAN single point, 6 runs (18 atoms, spin-polarised): from 8 s (108 k-points, light settings) to 41 s (216 k-points) on 16 vCPUs (AMD EPYC), summing to 1.8 min.", "r²SCAN relaxation, 2 runs (spin-polarised): 11 s (9 atoms, 6×6×6 k-mesh, 4 steps) and 43 s (18 atoms, 96 k-points, 5 steps) on 16 vCPUs (AMD EPYC).", "r²SCAN relaxation (9 atoms, 6×6×6 k-mesh, 4 steps): 11 s on 4 vCPUs (AMD EPYC).", "r²SCAN single point with band energies (9 atoms, 432 k-points, bands at 45 k-points, spin-polarised): 7 s on 16 vCPUs (AMD EPYC).", "Together these used 62 vCPU-minutes."]}}